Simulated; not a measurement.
{"formula": "CaY2Mg2", "space_group": "Cmcm", "property": "electric field gradients and quadrupole couplings", "method": {"name": "r²SCAN", "program": "dft", "known_error": "These runs use the DFT code's usual PAW data, as the ground state did."}, "notes": ["The gradients are for atoms at rest. Vzz is the tensor's principal value of largest size. A coupling is the size of eQVzz/h, for the isotope's tabulated quadrupole moment Q (Stone, IAEA, INDC(NDS)-0833, 2021). A site's number counts its element's sites in the structure's order.", "The gradients are those of the magnetic state, whose order, uneven filling of the orbitals or slight distortion can give a site a gradient or an asymmetry that the structure's symmetry forbids. Where it makes a site's atoms differ, the largest is given. An NQR line leaves out the hyperfine field of that order, which would split it."], "caution": "Some of these results are doubtful; see the notes after them.", "values": {"sites": {"Ca": {"Vzz_1e21_V_per_m2": 1.56, "asymmetry": 0.16, "isotope": "43Ca", "quadrupole_coupling_size_MHz": 1.54, "highest_NQR_line_MHz": 0.329}, "Y1": {"Vzz_1e21_V_per_m2": 5.3, "asymmetry": 0.22}, "Y2": {"Vzz_1e21_V_per_m2": -1.68, "asymmetry": 0.42}, "Mg1": {"Vzz_1e21_V_per_m2": -0.48, "asymmetry": 0.95, "Vzz_axis": "along b", "isotope": "25Mg", "quadrupole_coupling_size_MHz": 2.33, "highest_NQR_line_MHz": 0.62}, "Mg2": {"Vzz_1e21_V_per_m2": 0.41, "asymmetry": 0.15, "Vzz_axis": "along b", "isotope": "25Mg", "quadrupole_coupling_size_MHz": 1.95, "highest_NQR_line_MHz": 0.582}}}, "structure": {"cell": {"a": 3.769, "b": 28.656, "c": 5.586}, "sites": [["Ca", "4c", 0, 0.1498, 0.25], ["Y", "4c", 0, 0.7655, 0.25], ["Y", "4c", 0, 0.9554, 0.25], ["Mg", "4c", 0, 0.3602, 0.25], ["Mg", "4c", 0, 0.5498, 0.25]], "relaxed_in": "r²SCAN", "starting_structure": "a calculated one from the Alexandria database"}, "ground_state": {"method": "r²SCAN", "program": "dft", "energy_above_hull_meV_per_atom": 44, "magnetic_order": "antiferromagnetic"}, "notes_on_the_results": {"notes": ["At Ca, Y1 and Y2, a coarser mesh of k-points may change the gradient by up to a quarter, or by 0.04 × 10²¹ V/m² where it is small.", "Where the asymmetry is near 1, Vzz's sign and axis say little.", "The remaining notes are on the crystal's structure and ground state.", "DFT often gives a metal weak moments that the real one lacks, so this one's may not be real.", "In its magnetic order, a distortion strains the crystal by up to 0.2% and shifts atoms by up to 0.01 Å, which is averaged out in the structure that is given."]}, "run_times": {"this_property": ["r²SCAN single point with electric field gradients (20 atoms, 400 k-points, spin-polarised): 4.1 min on 16 vCPUs (Intel Xeon).", "r²SCAN single point with electric field gradients on a coarser k-mesh as a check (20 atoms, 225 k-points, spin-polarised): 82 s on 16 vCPUs (Intel Xeon).", "Together these used 87 vCPU-minutes."]}}